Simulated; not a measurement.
{"formula": "CaPtSn2", "space_group": "P2_1/m", "property": "relaxed structure and formation energy", "method": {"name": "r²SCAN", "program": "our DFT code", "known_error": "On alloys and other crystals with few anions or none in our tests, it missed measured formation enthalpies by 0.05 eV per atom and volumes by 1.5% on average. Its competing phases and elements may have used any of our builds. Put on one zero, their energies agreed within 0.13 meV per atom in nine of ten, but about one magnetic run in fifty ended in another state."}, "notes": ["A learned potential took the relaxation's first steps, and DFT finished it. No distortion of lower symmetry was looked for, except any that an order of spins or orbitals brings, so the crystal may be unstable against one.", "The values with spin–orbit coupling rest on a further run, with no atom moved. All the others leave it out. In our tests on six compounds, our DFT code and VASP differed by 0.01 eV per atom on average in the coupling's effect on the formation energy.", "The hull is built from a list of measured and predicted phases of these elements, in the same method. Most of those were relaxed by a learned potential and then loosely by DFT, which in a few left the potential's cell as it was.", "In our tests the cohesive energies of 22 transition metals missed by 0.4 eV per atom on average, and a compound carries its elements' errors in proportion.", "The states at the Fermi level are averaged over about 0.1 eV.", "A label such as Sn1 counts that element's sites, in the structure's order.", "The formation energy is relative to fcc Ca, fcc Pt and grey Sn.", "r²SCAN puts grey tin, the reference for Sn, about 0.1 eV per atom too far below white tin, the metal (against the real difference in Mehl et al., arXiv:2010.07168). So a metal's formation energy can be about 0.1 eV too high for each Sn atom, as our fit to measured intermetallics also finds, with a wide scatter. That changes its energy above the hull only where elemental Sn is a competing phase."], "structure": {"cell": {"a": 4.514, "b": 4.476, "c": 9.904, "beta": 99.06}, "sites": [["Ca", "2e", 0.1579, 0.25, 0.2296], ["Pt", "2e", 0.3068, 0.25, 0.6539], ["Sn", "2e", 0.3747, 0.25, 0.9211], ["Sn", "2e", 0.7521, 0.25, 0.5003]], "relaxed_in": "r²SCAN", "before_relaxation": {"source": "a calculated one from the Alexandria database", "space_group": "P2_1/m", "cell": {"a": 4.449, "b": 4.501, "c": 10.04, "beta": 96.92}, "sites": [["Ca", "2e", 0.1789, 0.25, 0.2364], ["Pt", "2e", 0.2957, 0.25, 0.6603], ["Sn", "2e", 0.3417, 0.25, 0.9258], ["Sn", "2e", 0.7502, 0.25, 0.4989]]}}, "values": {"formation_energy_eV_per_atom": -0.731, "energy_above_hull_meV_per_atom": 43, "cohesive_energy_eV_per_atom": 4.3, "band_gap_eV": 0.0, "states_at_fermi_level_per_eV_per_atom": 0.39, "unenhanced_sommerfeld_coefficient_mJ_per_K2_per_mol_of_atoms": 0.92, "density_g_per_cm3": 7.94, "volume_Å3_per_atom": 24.71, "magnetic_order": "none", "formation_energy_with_spin_orbit_eV_per_atom": -0.718, "band_gap_with_spin_orbit_eV": 0.0, "states_at_fermi_level_with_spin_orbit_per_eV_per_atom": 0.38, "dimensions_of_bonding": 3, "is_polar": false, "nearest_neighbours_Å": {"Pt–Sn": 2.62, "Ca–Sn": 3.35}, "neighbours": {"Ca": "9 Sn at 3.35 to 3.56 Å and 4 Pt (2 at 3.36 and 2 at 3.39 Å)", "Pt": "5 Sn at 2.62 to 2.72 Å and 4 Ca (2 at 3.36 and 2 at 3.39 Å)", "Sn1": "1 Pt at 2.62 Å, 2 Sn at 2.86 Å and 5 Ca (1 at 3.35, 2 at 3.45 and 2 at 3.56 Å)", "Sn2": "4 Pt (2 at 2.70, 1 at 2.71 and 1 at 2.72 Å), 4 Sn (2 at 3.17 and 2 at 3.19 Å) and 4 Ca (2 at 3.46 and 2 at 3.48 Å) [distorted cuboctahedron]"}, "lowest_mixture_of_other_formulas": [{"formula": "Ca2Pt3Sn5", "space_group": "Pnma", "share_of_atoms": 0.625, "formation_energy_eV_per_atom": -0.773, "structure_is_from": "the Materials Project"}, {"formula": "CaSn2", "space_group": "R-3m", "share_of_atoms": 0.188, "formation_energy_eV_per_atom": -0.548, "structure_is_by_analogy": true}, {"formula": "CaPtSn", "space_group": "Pnma", "share_of_atoms": 0.188, "formation_energy_eV_per_atom": -1.0, "structure_is_from": "the Materials Project"}], "energy_above_that_mixture_meV_per_atom": 43}, "notes_on_the_results": {"notes": ["Another structure of this formula, one built by analogy with a form of CaPdSn₂, in space group Cmcm, lies 36 meV per atom below the crystal. That structure has a formation energy of −0.767 eV per atom and 23.1 Å³ per atom, and is listed with 8 atoms in its primitive cell. On its own mesh of k-points, that structure's gap is zero in r²SCAN.", "No lower state came from starting with parallel or opposed spins."]}, "run_times": {"relaxation_and_ground_state": ["The learned potential PET-MAD, first guess at the structure, which DFT may not use (8 atoms): 13 s on 4 vCPUs (AMD EPYC).", "Our DFT code, r²SCAN single point, 7 runs (8 atoms): from 12 s (168 k-points, light settings) to 52 s (168 k-points, spin-polarised, light settings) on 4 vCPUs, summing to 3.2 min.", "Our DFT code, r²SCAN single point, 5 runs: from 13 s to 42 s (both of those: 16 atoms, 84 k-points, spin-polarised, light settings) on 16 vCPUs (Intel Xeon), summing to 1.7 min.", "Our DFT code, r²SCAN relaxation, 2 runs (8 atoms): 12 s (210 k-points, 6 steps) and 47 s (432 k-points, 5 steps) on 16 vCPUs (Intel Xeon).", "Our DFT code, r²SCAN single point with band energies (8 atoms, 252 k-points, bands at 344 k-points): 8 s on 16 vCPUs (AMD EPYC).", "Our DFT code, r²SCAN single point with density of states (8 atoms, 96 k-points, 768-point k-mesh for the density of states): 13 s on 16 vCPUs (Intel Xeon).", "Our DFT code, r²SCAN+SOC single point with density of states (8 atoms, 96 k-points, 768-point k-mesh for the density of states): 50 s on 16 vCPUs (Intel Xeon).", "Together these used 75 vCPU-minutes."]}}